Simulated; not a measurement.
{"formula": "AgSbO3", "space_group": "Fd-3m", "property": "the band gap in the modified Becke–Johnson potential, a semilocal stand-in for a hybrid", "method": {"name": "the mBJ potential, starting from the crystal as relaxed in r²SCAN", "program": "VASP 6.6.1", "run_in": "mBJ", "in_general": "Tran and Blaha's potential (2009) is made for gaps. It is self-consistent on the ground state's structure and magnetic order, without spin–orbit coupling. In our tests against measured gaps, it erred by 0.2 eV without bias for 29 common s–p semiconductors, where r²SCAN was 0.55 too low. mBJ averaged 0.7 too low for wide-gap insulators, 0.4 for empty d shells and 1.3 for copper(I). Open d shells can be far off. VASP gives the potential and its levels, and our own scripts find the band edges.", "caveats": ["The authors of mBJ fitted its two parameters to the measured band gaps of 23 solids, and this crystal may have been among them."]}, "values": {"band_gap_in_mBJ_in_eV": 1.75, "excess_of_the_least_direct_gap_over_the_band_gap_in_mBJ_in_eV": 0}, "structure": {"origin_choice": 2, "cell": {"a": 10.285}, "sites": [["Ag", "16c", 0, 0, 0], ["Sb", "16d", 0.5, 0.5, 0.5], ["O", "48f", 0.4257, 0.125, 0.125]], "relaxed_in": "r²SCAN", "starting_structure": "a measured one from the Crystallography Open Database"}, "notes_on_the_results": {"notes": ["Band gap in mBJ, by VASP, on the structure that r²SCAN gave: 1.75 eV, direct, at Γ.", "The potential's strength c, which follows from the cell's mean of |∇ρ|/ρ, is 1.42. Becke and Johnson's own potential has c = 1.", "Band gap in r²SCAN itself, by our DFT code in the ground state: 0.95 eV, direct, at Γ."]}, "run_times": {"this_calculation": ["VASP, mBJ ground state and band-edge search (20 atoms, 4×4×4 k-mesh): 5.1 min on 16 vCPUs (AMD EPYC)."]}}